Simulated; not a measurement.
{"formula": "TlDyCdCl6", "space_group": "P-31c", "property": "Bader charges", "method": {"name": "r²SCAN+rVV10, with Bader's analysis of the density", "program": "our DFT code", "known_error": "In our tests on ten compounds of lanthanides with 4f in the core, our DFT code's charge on the lanthanide was 0.03 to 0.08 e higher than VASP's, and no other element's differed by more."}, "notes": ["A Bader charge is not an oxidation state: in a salt it's usually smaller, and in an alloy it also counts how the atoms share the space.", "Our own script averages the atoms' charges, and gives any maximum of the density on a bond between two like atoms of a non-metal or metalloid to those atoms.", "The values leave out spin–orbit coupling.", "The remaining notes are on the crystal's structure and ground state.", "Dy is calculated as trivalent, with its 4f electrons held in the core, so their moment and levels are left out. Its PAW file is pslibrary's, regenerated with an added f projector that was set by agreement with VASP.", "The gap in r²SCAN+rVV10 is usually too narrow, but the 4f levels that are left out, above all Pr's and Tb's, can really lie inside a wide gap, and make the real one narrower still.", "The ground state's values with spin–orbit coupling are our DFT code's without it, plus the changes that VASP finds in r²SCAN, since our DFT code can't add it with our PAW files that hold 4f electrons in the core."], "values": {"mean_charges_e": {"Tl": 0.8, "Dy": 2.13, "Cd": 1.23, "Cl": -0.69}, "mean_basin_volumes_Å3": {"Tl": 32.6, "Dy": 15.2, "Cd": 15.9, "Cl": 33.5}}, "structure": {"cell": {"a": 6.866, "c": 13.315}, "sites": [["Tl", "2b", 0, 0, 0], ["Dy", "2c", "1/3", "2/3", 0.25], ["Cd", "2d", "2/3", "1/3", 0.25], ["Cl", "12i", -0.0008, 0.3762, 0.136]], "relaxed_in": "r²SCAN+rVV10", "starting_structure": "a calculated one from the Alexandria database"}, "ground_state": {"method": "r²SCAN+rVV10", "program": "our DFT code", "energy_above_hull_meV_per_atom": 39, "magnetic_order_without_4f_moments": "none"}, "notes_on_the_results": {"notes": ["The basins leave out 3% of the cell, where the density is under 0.001 electrons per bohr³."]}, "run_times": {"this_property": ["Our DFT code, r²SCAN+rVV10 single point with Bader charges (18 atoms, 75 k-points): 44 s on 4 vCPUs (Intel Xeon)."]}}